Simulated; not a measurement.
{"material": "amorphous Zn₅₅Sn₄₅ oxide", "family": "amorphous oxide semiconductors", "design": {"base": "Sn", "second": "Zn", "second_percent": 55, "third": null, "third_percent": 0, "fourth": null, "fourth_percent": 0}, "nominal_atomic_percent": {"O": 59.18, "Sn": 18.37, "Zn": 22.45}, "method": "One cell of this glass, which learned potentials quenched from the melt and DFT then relaxed. One cell's values scatter about the glass's. Springs kept the hot anions from pairing. So fast a quench leaves more disorder than a real glass has, and the composition may really crystallise or unmix. VASP then calculated the cells in r²SCAN+rVV10 at one k-point, without spin. A cell counts as relaxed if no force is over 0.15 eV/Å. A learned potential proposes how the ions follow a strain or a field, and directions in which it slides are pinned. That can leave one cell's modulus a fifth too high. The moduli are Voigt's averages, an upper bound. Neighbours are counted within 1.32 times the cation's usual distance to its three nearest anions, and their means are over the cations. The mean bond length averages each kind of bond's median. The formation energy is from the elements' crystals and molecules, whose runs had their own cutoff and k-meshes, with no correction. The electrons' responses are plain r²SCAN's. ε∞ is from our DFT code, by perturbation theory on a 3×3×3 mesh, with the cells as VASP had relaxed them. The ions' part of κ is VASP's, with Born charges from a finite field at one k-point. The spectrum is VASP's, of independent electrons on a 3×3×3 mesh, with the empty bands raised by HSE06's shift. Tauc's line is fitted where α is 30,000 to 200,000 per cm, and no gap is given where it ends well below the cells' lowest transitions. The index is at 633 nm, from our DFT code's ε∞, with that spectrum's dispersion.", "check_against_measurements": {"summary": "Against measurements on dense films and bulk glasses of oxides and oxynitrides, this method's mean error, and its root-mean-square error in a change, were: density 1% low and 5% (45 cases); Young's modulus 18% low and 21% (29 cases); index 1% high and 3% (34 cases); dielectric constant κ 3% low and 37% (76 cases); Tauc gap 13% low and 23% (31 cases, and 1 with no value). Over amorphous materials of all sorts, they were 1% high and 2% for 50 bond lengths, and 1% high and 13% for 53 coordination numbers. No formation energy or thermal conductivity was compared. Those cases had ε∞ from VASP's finite field at one k-point, so the index and κ with our DFT code's ε∞ haven't been compared with measurements.", "properties": {"density": {"bar": "met", "least_change_taken_as_resolved": "12%"}, "Young's modulus": {"bar": "missed, with an error in a change of 21% (23% among films), against a bar of 11% and 64% for predicting no change", "least_change_taken_as_resolved": "26%"}, "refractive index": {"bar": "missed, with an error in a change of 4.1% among films, against a bar of 3.5% and 19% for predicting no change", "least_change_taken_as_resolved": "7%"}, "dielectric constant κ": {"bar": "missed, with an error in a change of 37% (45% among films), against a bar of 15% and 90% for predicting no change", "least_change_taken_as_resolved": "57%"}, "mean bond length": {"bar": "missed, with an error in a change of 2.7% among films, against a bar of 2% and 22% for predicting no change", "least_change_taken_as_resolved": "4%"}, "mean coordination number": {"bar": "missed, with an error in a change of 13% (15% among films), against a bar of 10% and 69% for predicting no change", "least_change_taken_as_resolved": "17%"}}}, "atoms_in_the_cell": {"O": 58, "Sn": 18, "Zn": 22}, "density_g_per_cm3": 6.128, "youngs_modulus_gpa": 107.309, "mean_coordination": 5.025, "mean_bond_length_angstrom": 2.042, "formation_energy_ev_per_atom": -1.667, "static_dielectric_constant": 13.811, "refractive_index": 2.113, "bulk_modulus_gpa": 89.715, "shear_modulus_gpa": 41.252, "electronic_dielectric_constant": 4.234, "hse06_gap_between_levels_at_gamma_ev": 2.326, "failures": [], "structure_from_the_learned_potential": {"cubic_cell_side_angstrom": 10.701, "positions_angstrom": {"O": [[8.711, 7.363, 8.041], [2.855, 5.817, 8.576], [9.112, 1.722, 0.87], [3.462, 1.067, 3.768], [5.044, 3.691, 8.01], [10.032, 7.371, 0.198], [2.131, 3.707, 3.623], [1.365, 7.164, 5.698], [8.214, 2.137, 5.975], [8.98, 6.913, 5.389], [1.294, 6.751, 2.876], [4.526, 7.47, 1.286], [0.052, 2.402, 6.408], [7.229, 7.747, 10.559], [0.754, 8.058, 8.133], [0.801, 10.478, 6.141], [4.375, 8.424, 9.498], [6.351, 10.219, 9.733], [8.381, 9.957, 5.267], [10.121, 4.899, 1.953], [6.983, 9.418, 1.879], [0.168, 5.062, 10.083], [3.701, 0.589, 9.327], [8.117, 4.774, 10.565], [0.027, 4.878, 4.7], [2.926, 1.651, 6.328], [4.6, 10.528, 1.381], [5.257, 5.454, 10.093], [6.913, 1.487, 3.101], [8.815, 0.057, 7.678], [6.425, 8.9, 7.299], [5.821, 4.99, 2.045], [2.915, 4.495, 5.949], [10.314, 1.395, 3.878], [6.245, 7.462, 4.226], [3.587, 9.59, 6.562], [2.079, 2.672, 8.763], [10.572, 5.082, 7.462], [5.917, 5.546, 6.006], [8.359, 7.235, 2.649], [1.403, 0.11, 1.214], [4.07, 7.223, 6.694], [3.182, 9.081, 3.817], [7.85, 4.718, 7.815], [3.539, 2.422, 0.763], [2.654, 5.28, 0.863], [1.939, 7.741, 0.164], [3.838, 6.356, 4.016], [7.721, 4.644, 4.095], [5.873, 9.937, 4.587], [0.823, 2.728, 0.773], [6.227, 2.662, 10.674], [5.259, 3.455, 4.393], [0.835, 0.236, 9.225], [9.557, 2.708, 9.082], [9.453, 9.634, 2.605], [9.208, 9.712, 10.118], [5.541, 0.888, 7.32]], "Sn": [[9.745, 3.566, 0.282], [7.636, 8.955, 3.747], [5.57, 8.966, 0.48], [8.745, 8.599, 1.062], [4.84, 9.933, 8.182], [3.606, 6.646, 10.285], [3.492, 2.785, 4.845], [9.278, 5.763, 3.637], [7.904, 9.189, 8.63], [9.761, 0.63, 5.704], [2.005, 1.422, 10.406], [1.946, 5.67, 4.517], [10.416, 6.99, 6.816], [4.303, 5.307, 7.202], [9.266, 3.473, 7.252], [5.762, 5.426, 3.969], [4.627, 8.364, 5.112], [0.798, 6.212, 0.973]], "Zn": [[2.396, 8.083, 7.202], [6.601, 3.992, 9.197], [7.188, 2.776, 4.457], [5.308, 0.507, 3.181], [9.145, 6.081, 9.498], [6.877, 0.17, 6.222], [0.304, 3.028, 4.368], [1.404, 4.47, 8.656], [7.308, 1.963, 1.373], [2.273, 3.563, 1.711], [2.841, 10.468, 2.352], [5.012, 1.193, 10.673], [10.335, 0.634, 2.091], [7.504, 6.319, 6.668], [3.075, 7.582, 2.533], [0.707, 8.99, 9.846], [9.61, 0.815, 9.387], [4.82, 3.96, 0.717], [6.744, 5.98, 0.679], [4.039, 2.099, 7.934], [1.321, 1.245, 7.499], [2.497, 10.614, 5.22]]}}, "structure_relaxed_by_dft": {"cubic_cell_side_angstrom": 10.686, "positions_angstrom": {"O": [[8.702, 7.378, 8.018], [2.847, 5.814, 8.566], [9.099, 1.699, 0.842], [3.456, 1.069, 3.751], [5.042, 3.68, 8.012], [10.009, 7.354, 0.199], [2.124, 3.703, 3.623], [1.376, 7.16, 5.694], [8.188, 2.123, 5.979], [8.968, 6.926, 5.354], [1.284, 6.744, 2.869], [4.527, 7.462, 1.283], [0.047, 2.399, 6.401], [7.216, 7.752, 10.525], [0.751, 8.048, 8.134], [0.798, 10.443, 6.131], [4.369, 8.422, 9.49], [6.346, 10.219, 9.722], [8.395, 9.909, 5.282], [10.113, 4.876, 1.954], [6.972, 9.401, 1.885], [0.169, 5.052, 10.064], [3.682, 0.572, 9.318], [8.107, 4.774, 10.564], [0.02, 4.878, 4.703], [2.917, 1.642, 6.323], [4.59, 10.511, 1.378], [5.255, 5.468, 10.062], [6.935, 1.441, 3.1], [8.793, 0.058, 7.679], [6.41, 8.865, 7.301], [5.798, 4.981, 2.036], [2.927, 4.492, 5.948], [10.292, 1.387, 3.868], [6.245, 7.447, 4.216], [3.582, 9.578, 6.558], [2.077, 2.676, 8.756], [10.554, 5.094, 7.44], [5.917, 5.535, 6.001], [8.331, 7.202, 2.621], [1.388, 0.082, 1.2], [4.087, 7.22, 6.707], [3.189, 9.07, 3.816], [7.851, 4.752, 7.81], [3.534, 2.414, 0.757], [2.652, 5.276, 0.863], [1.933, 7.735, 0.16], [3.837, 6.347, 4.014], [7.715, 4.622, 4.07], [5.876, 9.921, 4.598], [0.819, 2.717, 0.77], [6.227, 2.654, 10.642], [5.258, 3.437, 4.386], [0.81, 0.249, 9.209], [9.517, 2.724, 9.062], [9.444, 9.597, 2.622], [9.195, 9.702, 10.122], [5.541, 0.89, 7.319]], "Sn": [[9.727, 3.561, 0.283], [7.637, 8.934, 3.752], [5.565, 8.962, 0.483], [8.73, 8.581, 1.066], [4.829, 9.917, 8.168], [3.601, 6.647, 10.267], [3.486, 2.776, 4.841], [9.265, 5.75, 3.619], [7.891, 9.179, 8.628], [9.751, 0.624, 5.698], [1.999, 1.412, 10.389], [1.946, 5.664, 4.511], [10.4, 7.003, 6.798], [4.309, 5.302, 7.208], [9.245, 3.485, 7.232], [5.758, 5.412, 3.963], [4.63, 8.348, 5.115], [0.792, 6.206, 0.964]], "Zn": [[2.397, 8.073, 7.203], [6.619, 3.988, 9.179], [7.187, 2.753, 4.44], [5.3, 0.494, 3.181], [9.131, 6.064, 9.455], [6.892, 0.188, 6.221], [0.295, 3.025, 4.362], [1.399, 4.468, 8.626], [7.292, 1.937, 1.362], [2.269, 3.553, 1.714], [2.829, 10.455, 2.346], [5.014, 1.187, 10.644], [10.317, 0.619, 2.078], [7.476, 6.372, 6.656], [3.069, 7.573, 2.525], [0.69, 8.997, 9.838], [9.564, 0.832, 9.406], [4.812, 3.952, 0.689], [6.739, 5.981, 0.686], [4.024, 2.098, 7.929], [1.315, 1.242, 7.492], [2.491, 10.589, 5.207]]}}, "run_times": ["r²SCAN response to a field in our DFT code, 4 runs (98 atoms): 26 to 29 s each on one H100."]}